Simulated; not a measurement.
{"formula": "Y2Cu4Ge3Si", "space_group": "P-4m2", "property": "orbital make-up of the electronic states", "method": {"name": "r²SCAN, with Löwdin's projections of the states", "program": "our DFT code", "known_error": "In our tests on 61 crystals, our DFT code and VASP agreed within 0.05 eV on a centre and 1 point on a share nine times in ten, but another choice of orbitals often changes a share by 10 to 60% of itself, and typically moves a centre by 0.1 eV, or by 0.3 for an early metal's d and 0.7 for a metal's p."}, "notes": ["Our DFT code projects the states on free atoms' orbitals, made orthogonal by Löwdin's method, and our own script averages over energy, so counts and shares are approximate.", "A shell's centre is the mean energy of the middle 80% of its filled states, over all its element's atoms, and its marks are the means around their 10% and 90% points. Its count includes its share of the bonds, so a formally empty shell has one too.", "Energies are from the Fermi level, and states are counted down to −12 eV, or −17 for Y 4d, Ge 4s, Ge 4p and Si 3p. A shell may have gaps between its marks, so its centre is a mean and needn't be a level. Weight in a distant band can pull a mark far out, and the centre too.", "Densities of states are of both spins, and are converged to about 5%, except beside narrow peaks and in dips. Those at the Fermi level are averaged over about 0.1 eV, so beside a steep edge they take in its tail.", "The rest of the states lies in shells that aren't named, such as most elements' outer s, or in no orbital, as between the atoms. Most metals' empty p shells aren't projected on, so their neighbours' counts and shares take in part of that weight.", "The d shell of Y is wide enough to take in part of the neighbours' states, so its weight in the filled states and at the Fermi level can be too high."], "structure": {"cell": {"a": 4.057, "c": 10.003}, "sites": [["Y", "2g", 0, 0.5, 0.2488], ["Cu", "1a", 0, 0, 0], ["Cu", "1b", 0.5, 0.5, 0], ["Cu", "2g", 0, 0.5, 0.6297], ["Ge", "1c", 0.5, 0.5, 0.5], ["Ge", "2g", 0, 0.5, 0.8658], ["Si", "1d", 0, 0, 0.5]], "relaxed_in": "r²SCAN", "starting_structure": "a calculated one from the Alexandria database"}, "values": {"filled_shells": {"Y 4d": {"electrons_per_atom": 2.2, "centre_eV": -2.82, "lower_mark_eV": -8.2, "upper_mark_eV": -0.5}, "Cu 3d": {"electrons_per_atom": 9.7, "centre_eV": -3.78, "lower_mark_eV": -4.9, "upper_mark_eV": -2.5}, "Ge 4s": {"electrons_per_atom": 1.4, "centre_eV": -9.14, "lower_mark_eV": -11.2, "upper_mark_eV": -3.2}, "Ge 4p": {"electrons_per_atom": 3.3, "centre_eV": -3.46, "lower_mark_eV": -6.4, "upper_mark_eV": -0.8}, "Si 3p": {"electrons_per_atom": 3.0, "centre_eV": -3.93, "lower_mark_eV": -8.3, "upper_mark_eV": -1.0}}, "states_at_the_fermi_level_per_eV_per_atom": 0.33, "mean_states_per_eV_per_atom_in_ranges_from_the_fermi_level": {"−1.5 to 0 eV": 0.4, "−0.3 to 0 eV": 0.34, "0 to 0.3 eV": 0.29, "0 to 1.5 eV": 0.23}, "shares_at_the_fermi_level_percent": {"Ge 4p": 33, "Y 4d": 29, "Cu 3d": 16, "Si 3p": 9, "Ge 4s": 4, "the rest": 9}, "states_at_the_fermi_level_per_eV_per_atom_of_its_element": {"Y 4d": 0.49, "Cu 3d": 0.13, "Ge 4s": 0.04, "Ge 4p": 0.37, "Si 3p": 0.29}}, "ground_state": {"method": "r²SCAN", "program": "our DFT code", "energy_above_hull_meV_per_atom": 61, "magnetic_order": "none"}, "notes_on_the_results": {"notes": ["Within 1.5 eV of the Fermi level the density of states, per eV and atom and averaged over about 0.1 eV, is highest (0.50) at the lower end of that range. Within 1.5 eV of the Fermi level it is lowest (0.089) at +0.75 eV."]}, "run_times": {"this_property": ["Our DFT code, r²SCAN single point with density of states (10 atoms, 324 k-points, 1,792-point k-mesh for the density of states): 20 s on 16 vCPUs (AMD EPYC)."]}}